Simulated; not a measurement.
{"what": "The least recoil energy that knocks WO off a surface, as in sputtering and in the ion step of plasma atomic layer etching", "surface": "bare W(110), then modified (added O: 18 in the cell, or 21.2 per nm²)", "kick": "It's given to the group WO, led by its W, along the outward normal. All its atoms get the same velocity, whereas a real collision usually hits one. Of a recoil of the W alone, only 92% would be the motion of the group as a whole, so its threshold could be quite different.", "series": "Other records change the material, its ending, the modifier, its coverage, the kicked atoms or the angle.", "method": "Born–Oppenheimer molecular dynamics in plane-wave PAW DFT, with r²SCAN in VASP, a cutoff of 400 eV and no dipole correction. It has a shifted 2×2 mesh, Gaussian smearing of 0.2 eV, whose free energy it follows, and the PAW files O and W.", "search": "The kicked atoms are given one common velocity, and the rest start still, at 0 K. Velocity Verlet moves them on VASP's forces, with no thermostat and a time step that keeps each move under about 0.1 Å. As bonds stretch, the electrons are solved again from spin-polarised starts, and a lower state is taken. A trial near the threshold then goes back to about where that state became the lower. The energy that it still gains is added to the outward motion of the kicked atoms and their ligands. A trial ends once the leading atom has turned back, or has come clear, with whatever it carries, by 2.5 Å more than the covalent radii's sum and at least 4 Å, or by 0.8 Å less once it's over the whole slab and pulled by under 0.2 eV/Å. One that does neither in 1.6 ps or 700 steps, or that nears the slab's next image, counts as not leaving. One that is clear counts as leaving if it has energy to spare. That is its kinetic energy along the normal, less the binding that remains and the numerical drift of the total energy, of which a hot molecule, or one with atoms that weren't kicked, is charged only its rise's share. The binding comes from the slab and the fragment calculated apart, each neutral and as it stands. Kicks are tried until one that takes it off and one that doesn't lie within 6%. That assumes that a stronger kick never does less, which can fail where the atom runs into others or can take them with it. Where that seemed likely, a weaker kick was tried too.", "limits": "This is one site and one direction, and counts only the first flight. What leaves is taken to be neutral, and the electrons stay in their lowest state that was found. Their total spin is free to change, which a real flight may be too quick for, and would then cost more. There are no vibrations, which would spread the threshold, and no spin–orbit coupling, which would lower it for a heavy open-shell atom. It isn't the ion energy at which sputtering begins, since an ion passes on only part of its energy, and that has to be turned outwards.", "check_against_measurements": "Three thresholds in r²SCAN were checked against electron-beam damage. A threshold's largest part is the energy to free an atom, which was checked by 24 elements' cohesive energies, without zero-point or spin–orbit terms. In r²SCAN those are a mean of 0.36 eV (6%) off, and the differences between elements 0.51 eV (25%), of which 94% have the right sign. The three thresholds meet the marks that were set beforehand, but those differences miss theirs, of 20%, so a comparison between elemental solids is rough. W's own cohesive energy is 8.06 eV, 9.4% under the measured one (Kittel, 2005). Its bonds to other elements weren't checked.", "slab": "W₆₀O₁₈, over 85 Å². The slab was cut from the bulk crystal, with 5 atomic layers. The lowest 2 are held at the bulk's places. The modified layer is the lowest, in r²SCAN+rVV10 in our DFT code, of those that learned potentials proposed after 19,048 trial structures. A plasma leaves a layer that is less ordered, and often thicker. Its lattice is r²SCAN+rVV10's, from our DFT code. Its free atoms were relaxed in r²SCAN in VASP, to a largest force of 0.03 eV/Å.", "threshold_in_r²SCAN": {"eV": 11.7, "between_eV": [11.34, 11.96], "found": "as the middle of those two kicks, to within 2.7%", "the_W_leaves_just_above_it_as": "WO₃"}, "the_kicked_atoms": {"about": "In r²SCAN, before the kick. Bonds are judged by distance, up to 1.25 times the covalent radii's sum, but none is counted between a compound's cations, and only one for an H on a non-metal. Bader's charges scatter by about 0.1 e between like atoms.", "kicked_mass_Da": 199.8, "depth_of_the_W_under_the_highest_atom_Å": 1.36, "bonds_to_the_rest_Å": {"W–W": [3.3, 3.52, 3.6, 3.65, 3.96], "W–O": [1.77, 1.85, 1.86, 2.83]}, "bonds_within_the_group_Å": {"W–O": [1.7]}, "Bader_charges_e": {"the_kicked_W": 2.57, "the_whole_group": 1.85, "mean_of_the_atoms_that_hold_it": {"O": -1.0, "W": 1.31}}}, "frozen_removal_energy": {"about": "The energy to take the kicked atoms far away with every atom frozen, theirs and the slab's, as single points on the r²SCAN structure. The slab and the free atoms are each neutral, and each the lowest that a few starting spins led to. The other methods start from r²SCAN's electronic states, and only rVV10 has long-range dispersion. Nothing relaxes, so it's more than a desorption energy.", "eV": {"r²SCAN": 13.65, "r²SCAN+rVV10": 13.98, "PBEsol": 13.73, "RPBE": 11.72}, "the_methods": "agree that it costs energy", "spread_eV": 2.26, "spread_%_of_r²SCAN's": 16.5, "moments_in_r²SCAN_μB": {"free WO": 0, "the slab that is left": 1.14}, "note": "The slab that is left has 1.1 μB in PBEsol and 1.1 μB in RPBE."}, "trials_in_r²SCAN": [{"kick_eV": 9.639, "outcome": "the W turned back", "after_fs": 469, "steps_calculated": 165, "highest_rise_of_the_group's_centre_Å": 4.1, "gained_by_changes_of_spin_state_eV": 0.01, "drift_of_the_total_energy_%_of_the_kick": 0.7}, {"kick_eV": 11.34, "outcome": "the W turned back", "after_fs": 430, "steps_calculated": 160, "highest_rise_of_the_group's_centre_Å": 4.26, "gained_by_changes_of_spin_state_eV": 0.03, "drift_of_the_total_energy_%_of_the_kick": 0.5}, {"kick_eV": 11.96, "outcome": "WO₃ leaves", "after_fs": 313, "steps_calculated": 126, "highest_rise_of_the_group's_centre_Å": 4.17, "kinetic_energy_along_the_normal_eV": 0.77, "binding_that_remains_eV": 0.07, "spare_eV": 0.59, "gained_by_changes_of_spin_state_eV": 0.01, "drift_of_the_total_energy_%_of_the_kick": 2.6}, {"kick_eV": 19.41, "outcome": "WO₂ leaves", "after_fs": 128, "steps_calculated": 57, "highest_rise_of_the_group's_centre_Å": 3.98, "kinetic_energy_along_the_normal_eV": 7.74, "binding_that_remains_eV": -0.02, "spare_eV": 7.75, "drift_of_the_total_energy_%_of_the_kick": 0.1}], "the_slowest_flight_that_left": {"about": "In r²SCAN, after the kick of 11.96 eV. The rise, the kinetic energy and the pull are along the normal, for the centre of mass of the kicked atoms with any ligands that hung on them, less any that have broken away. Their moment is that within the PAW spheres, which hold only part of it.", "columns": ["fs", "rise_Å", "kinetic_energy_eV", "the_cell's_potential_energy_eV", "pull_back_eV_per_Å", "moment_μB"], "rows": [[15.62, 0.51, 9.62, 1.8, 5.95, 0.54], [34.69, 1.03, 6.16, 4.49, 7.13, 0.82], [57.08, 1.5, 3.2, 6.01, 5.16, 0.83], [88.18, 2.02, 2.94, 6.92, 3.19, 0.69], [121.35, 2.5, 2.18, 7.12, 0.45, 0.57], [164.32, 3.02, 1.1, 8.17, 3.29, 0.49], [223.44, 3.52, 0.7, 8.45, 0.83, 0.21], [288.11, 4.0, 0.53, 8.08, 0.39, 0.0]], "hardest_pull_eV_per_Å": 7.14, "at_a_rise_of_Å": 0.96, "as_WO₃_comes_clear": {"angle_from_the_normal_deg": 44, "kinetic_energy_of_its_sideways_motion_eV": 0.71, "kinetic_energy_of_its_rotation_and_vibration_eV": 1.33, "kinetic_energy_of_the_slab_eV": 1.51, "largest_move_of_an_atom_of_the_slab_Å": 1.54}}, "tests_of_the_method": {"The frozen removal energy in r²SCAN on a shifted 4×4 mesh": {"eV": 13.63, "difference_eV": -0.02, "difference_%": -0.1}}, "structure": {"about": "In Å, with atoms counted from 0.", "cell": [[10.485, 0.0, 0.0], [-3.813, 8.088, 0.0], [0.0, 0.0, 26.8]], "symbols": ["W", "W", "W", "W", "W", "W", "W", "W", "W", "W", "W", "W", "W", "W", "W", "W", "W", "W", "W", "W", "W", "W", "W", "W", "W", "W", "W", "W", "W", "W", "W", "W", "W", "W", "W", "W", "W", "W", "W", "W", "W", "W", "W", "W", "W", "W", "W", "W", "W", "W", "W", "W", "W", "W", "W", "W", "W", "W", "W", "W", "O", "O", "O", "O", "O", "O", "O", "O", "O", "O", "O", "O", "O", "O", "O", "O", "O", "O"], "positions": [[-0.477, 4.718, 2.0], [0.0, 7.414, 2.0], [1.43, 0.674, 2.0], [1.906, 3.37, 2.0], [2.383, 6.066, 2.0], [4.289, 2.022, 2.0], [4.766, 4.718, 2.0], [5.242, 7.414, 2.0], [6.672, 0.674, 2.0], [7.149, 3.37, 2.0], [-2.86, 6.066, 2.0], [-0.953, 2.022, 2.0], [0.953, 5.392, 4.235], [5.242, 0.0, 4.235], [2.86, 1.348, 4.235], [3.336, 4.044, 4.235], [3.813, 6.74, 4.235], [5.719, 2.696, 4.235], [6.196, 5.392, 4.235], [0.0, 0.0, 4.235], [8.102, 1.348, 4.235], [-1.906, 4.044, 4.235], [-1.43, 6.74, 4.235], [0.477, 2.696, 4.235], [2.392, 6.064, 6.479], [6.683, 0.674, 6.454], [4.277, 2.046, 6.465], [4.761, 4.705, 6.512], [5.235, 7.389, 6.492], [7.152, 3.364, 6.462], [-2.863, 6.052, 6.455], [1.423, 0.666, 6.46], [-0.943, 2.008, 6.47], [-0.463, 4.702, 6.475], [-0.006, 7.427, 6.42], [1.925, 3.363, 6.492], [3.843, 6.668, 8.777], [8.131, 1.314, 8.683], [5.752, 2.67, 8.721], [6.209, 5.353, 8.736], [0.029, -0.057, 8.691], [-1.876, 3.993, 8.704], [-1.402, 6.689, 8.664], [2.874, 1.259, 8.681], [0.525, 2.63, 8.766], [0.904, 5.446, 8.613], [5.234, 0.066, 8.613], [3.338, 3.968, 8.845], [5.411, 7.292, 10.962], [-0.937, 1.797, 10.902], [7.194, 3.227, 10.985], [-2.665, 5.947, 10.926], [1.528, 0.497, 10.867], [-0.429, 4.465, 10.95], [0.063, 7.152, 10.927], [4.33, 1.821, 10.937], [1.358, 2.524, 13.464], [2.615, 5.886, 13.181], [6.864, 0.532, 10.897], [5.089, 4.696, 11.098], [5.574, 3.036, 12.184], [-1.506, 7.178, 12.138], [-1.207, 9.802, 12.361], [-0.104, 0.48, 12.167], [6.232, 5.947, 12.203], [-2.625, 1.754, 12.157], [4.093, 4.926, 13.064], [5.882, -1.215, 10.085], [3.472, 3.637, 10.875], [1.368, 4.064, 9.99], [2.497, 6.666, 14.684], [3.659, 7.221, 12.197], [1.9, 4.112, 14.035], [1.27, 8.427, 12.004], [0.904, 5.695, 12.159], [-2.059, 4.492, 12.149], [-0.071, 3.014, 12.371], [0.955, 1.588, 14.827]], "held_atoms": [0, 1, 2, 3, 4, 5, 6, 7, 8, 9, 10, 11, 12, 13, 14, 15, 16, 17, 18, 19, 20, 21, 22, 23], "kicked_atoms": [56, 77], "direction_of_the_kick": [0, 0, 1], "moves_of_over_0.2_Å_by_the_end_of_the_trial_at_11.96_eV": {"W 51": [0.14, -0.16, 0.06], "W 52": [0.02, 0.31, 0.28], "W 53": [0.15, -0.22, 0.0], "W 56": [0.48, 1.2, 4.3], "W 57": [-0.25, -0.21, 0.07], "W 58": [0.02, -0.16, 0.18], "O 62": [-0.09, 0.77, 6.53], "O 64": [0.01, -0.31, 0.1], "O 65": [0.06, -0.12, 0.18], "O 66": [-1.15, -0.85, 0.57], "O 70": [-0.63, -0.28, 0.04], "O 71": [0.06, -0.41, 0.15], "O 72": [-0.73, -0.86, 2.23], "O 76": [0.67, -0.55, -0.37], "O 77": [2.21, 3.03, 2.58]}}, "run_times": ["r²SCAN relaxation in VASP (78 atoms): 1,672 s on 32 vCPUs (AMD EPYC).", "single point in VASP (r²SCAN), 6 runs (74 to 78 atoms): 901 to 5,338 s each on 32 vCPUs (AMD EPYC, Intel Xeon).", "single points of a free atom or molecule in VASP, in several spin states (r²SCAN), 3 runs (2 to 4 atoms): 155 to 315 s each on 16 vCPUs (AMD EPYC, Intel Xeon).", "a leg of a r²SCAN trajectory in VASP, 24 runs (78 atoms): 1,804 to 10,346 s each on 32 vCPUs (AMD EPYC, Intel Xeon).", "single points in VASP (r²SCAN, r²SCAN+rVV10, PBEsol, RPBE), 2 runs (76 to 78 atoms): 700 to 3,329 s each on 32 vCPUs (AMD EPYC).", "single points of a free atom or molecule in VASP, in several spin states (r²SCAN, r²SCAN+rVV10, PBEsol, RPBE) (2 atoms): 363 s on 16 vCPUs (Intel Xeon).", "r²SCAN single point in VASP, with Bader's charges by critic2 (78 atoms): 501 s on 32 vCPUs (AMD EPYC)."]}